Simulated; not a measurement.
{"formula": "YSc2As3", "space_group": "Immm", "property": "band gap", "method": {"name": "HSE06, without phonons or spin–orbit coupling", "program": "dft", "known_error": "In our tests HSE06 closed several narrow gaps, of up to 0.3 eV, and an optical one of 0.75 eV. A zero can also be false where the real crystal has a lower symmetry."}, "values": {"band_gap_eV": 0.0}, "structure": {"cell": {"a": 3.954, "b": 5.619, "c": 11.859}, "sites": [["Y", "2a", 0, 0, 0], ["Sc", "4i", 0, 0, 0.3346], ["As", "2d", 0.5, 0, 0.5], ["As", "4j", 0.5, 0, 0.1749]], "relaxed_in": "r²SCAN", "starting_structure": "a calculated one from the Alexandria database"}, "ground_state": {"method": "r²SCAN", "program": "dft", "energy_above_hull_meV_per_atom": 26, "band_gap_eV": 0.0, "magnetic_order": "none"}, "run_times": {"this_property": ["HSE06 single point with band energies (6 atoms, 135 k-points, bands at 4 k-points): 14 s on 16 vCPUs (AMD EPYC)."]}}